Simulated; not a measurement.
{"formula": "BN", "space_group": "F-43m", "property": "a dopant's or impurity's charge states, levels and formation energy", "of": {"defect": "interstitial Mg"}, "series": ["Guests between the atoms in BN (F-43m)", "Mg between the atoms in different crystals"], "results": {"r²SCAN": {"method": {"name": "r²SCAN supercell at one k-point, searched from several starting structures in PBEsol, with more supplied afterwards, corrected for its size, and set against HSE06's band edges, with the energies of the states that are stable or nearly so from a larger supercell of 280 atoms", "program": "VASP 6.6.1 for the supercells and the alignment of the band edges, and our DFT code for the host's permittivities, gap in HSE06 and competing phases, with our own scripts for the search, the relaxations and the size correction", "known_error": "As it's run here, against 10 measured levels of interstitials (all in Si or Ge), this method was 0.08 eV off on average, or 7% of the gap (18% at worst), where guessing mid-gap is 27% off. Any that it didn't find in the gap (2) count as at its edge. That passed our mark. The tests of the method as it's run here weren't blind: the calculation, and our rules for which values count, were refined after results on those cases had been seen, though nothing was fitted to them. Formation energies were checked only for 8 interstitial 3d metals in Si, and were 0.43 eV (16%) from measured ones on average, and mostly too low.", "formation_energies": "They are VASP's, all lowered by 0.08 eV, which is our DFT code's difference from it on single points at a charge of +2, each with its own elements. That is because VASP's PAW files here are lighter."}, "values": {"host_band_gap_in_HSE06_eV": 5.79, "stable_charges": [2, 0], "further_charges_may_be_stable": true, "transition_levels": [{"charges": "+2/0", "above_valence_band_eV": 3.11, "below_conduction_band_eV": 2.68}], "formation_energy_with_fermi_level_at_valence_band_top_eV": {"+2": 7.39, "+1": 11.02, "0": 13.61}, "formation_energy_with_fermi_level_in_mid_gap_eV": 13.18, "growth_for_these_energies": {"favours_the_defect": "most", "chemical_potentials_from_elements_at_0_K_eV": {"Mg": 0.0}, "in_equilibrium_with": ["elemental Mg"]}}, "bader_charges": {"method": "Bader's partition of r²SCAN's density in our DFT code, on VASP's structures and spins, in units of e. They are usually much smaller than formal charges.", "doubt": "For this defect, or for many in silicon, our DFT code warned of the partition, or left some electrons in basins without a nucleus. So all these charges may be far off.", "by_the_cell's_charge": {"+2": {"guest": 1.66, "nearest_neighbours": [{"element": "B", "count": 4, "mean_charge": 2.13, "in_the_perfect_crystal": 2.26}, {"element": "N", "count": 6, "mean_charge": -2.19, "in_the_perfect_crystal": -2.26}]}, "0": {"guest": 1.67, "nearest_neighbours": [{"element": "N", "count": 4, "mean_charge": -2.33, "in_the_perfect_crystal": -2.26}]}, "−1": {"guest": 1.68, "nearest_neighbours": [{"element": "N", "count": 4, "mean_charge": -2.31, "in_the_perfect_crystal": -2.26}]}, "−2": {"guest": 1.68, "nearest_neighbours": [{"element": "N", "count": 5, "mean_charge": -2.35, "in_the_perfect_crystal": -2.26}]}}}, "second_code": {"method": "Our DFT code repeated the stable states in r²SCAN as single points on VASP's structures and spins, with its own PAW files and its own energies of the elements. It then searched each for a lower electronic state, with the spin free and the atoms held. The structures, the band edges, any change in a larger supercell and any hydrogen-like estimate are taken from the first calculation, so those aren't checked.", "levels_above_valence_band": {"(+2/0)": {"VASP_eV": 3.11, "dft_eV": 3.08, "difference_as_percent_of_the_gap": -0.5}}, "formation_energy_from_the_elements_in_mid_gap": {"VASP_eV": 13.25, "dft_eV": 13.18, "difference_as_percent": -0.6}, "search_by_charge": {"+2": "It found no state more than 0.05 eV lower.", "0": "It found no state more than 0.05 eV lower.", "−1": "It found no state more than 0.05 eV lower.", "−2": "It found no state more than 0.05 eV lower."}}, "g0w0": {"method": "Our DFT code ran G₀W₀ from r²SCAN, without spin–orbit coupling, on the host's own cell, with a k-mesh of 6×6×6, and on the defect's closed shells, with the supercell's 128 sites and one k-point. A closed shell's quasiparticle gives the level with the atoms held, and our own code corrects that for the cell's size, taking its charge as a point. VASP's energy of the relaxation that follows is added where an electron leaves, and subtracted where one arrives. A level that takes several electrons at once is the mean of its steps. These levels weren't converged in the cell's size or checked against measurements, and a d or f level can depend strongly on the functional from which G₀W₀ starts.", "host's_gap_eV": 6.64, "levels": {"(+2/0)": {"r²SCAN's_level_as_percent_of_HSE06's_gap": 54, "G₀W₀'s_level_above_its_valence_band_eV": 3.37, "as_percent_of_its_gap": 51, "steps": [{"from_charge": 2, "to_charge": 1, "G₀W₀'s_level_with_the_atoms_held_eV": 5.84, "r²SCAN's_relaxation_energy_eV": 1.65, "change_in_a_larger_supercell_eV": -0.08}, {"from_charge": 0, "to_charge": 1, "G₀W₀'s_level_with_the_atoms_held_eV": 1.24, "r²SCAN's_relaxation_energy_eV": 1.76, "change_in_a_larger_supercell_eV": -0.36}]}}}}, "HSE06": {"method": {"name": "HSE06 supercell at one k-point, with the atoms relaxed from where r²SCAN left them after a search in PBEsol, and from the structures that were supplied afterwards, and corrected for its size, with r²SCAN's changes of energy in a larger supercell of 280 atoms", "program": "Our DFT code, after the semilocal runs in VASP 6.6.1, with our own scripts for the search, the relaxations and the size correction", "known_error": "As it's run here, against 9 measured levels of interstitials (all in Si or Ge), this method was 0.13 eV off on average, or 12% of the gap (28% at worst), where guessing mid-gap is 26% off. Any that it didn't find in the gap (2) count as at its edge. That missed our pass mark, since it lacked over a fifth of the levels. It gave no value for 1 more. The tests of the method as it's run here weren't blind: the calculation, and our rules for which values count, were refined after results on those cases had been seen, though nothing was fitted to them."}, "values": {"host_band_gap_eV": 5.79, "stable_charges": [2, 0], "further_charges_may_be_stable": true, "transition_levels": [{"charges": "+2/0", "above_valence_band_eV": 2.93, "below_conduction_band_eV": 2.86}]}}, "DD-RSH-CAM": {"method": {"name": "DD-RSH-CAM supercell at one k-point, with the atoms relaxed from where r²SCAN left them after a search in PBEsol, and from the structures that were supplied afterwards, and corrected for its size, with r²SCAN's changes of energy in a larger supercell of 280 atoms", "program": "Our DFT code, after the semilocal runs in VASP 6.6.1, with our own scripts for the search, the relaxations and the size correction", "known_error": "As it's run here, against 9 measured levels of interstitials (all in Si or Ge), this method was 0.23 eV off on average, or 20% of the gap (54% at worst), and mostly too high, where guessing mid-gap is 26% off. Any that it didn't find in the gap (2) count as at its edge. That missed our pass mark, since it lacked over a fifth of the levels. It gave no value for 1 more. The tests of the method as it's run here weren't blind: the calculation, and our rules for which values count, were refined after results on those cases had been seen, though nothing was fitted to them."}, "values": {"host_band_gap_eV": 6.54, "stable_charges": [2, 0], "further_charges_may_be_stable": true, "transition_levels": [{"charges": "+2/0", "above_valence_band_eV": 3.38, "below_conduction_band_eV": 3.16}]}}}, "agreement": "The functionals r²SCAN, HSE06 and DD-RSH-CAM agree that this defect can turn positive (a donor level), and that it is stable at a charge of +2 and 0. A level counts here however deep it is, and needn't dope the crystal. Further charges may be stable in each. The one level that can be compared is (+2/0): r²SCAN, HSE06 and DD-RSH-CAM put it 54%, 51% and 52% of the way up their gaps, and differ by 3% of the gap. These results aren't independent: they share the structures that were supplied, the hybrids otherwise start from r²SCAN's structures and spins, or from each other's, and try no other charge, and r²SCAN takes HSE06's band edges.", "formation_energy_from_the_elements_in_mid_gap": {"about": "The guest comes from its element at 0 K, and any atom that it replaces returns to its own, so no compound limits their chemical potentials. The Fermi level is in the middle of HSE06's gap, and each method has its own lowest charge there. The elements have r²SCAN's structures and magnetic orders in each method, but for weak moments and moves worth under 0.05 eV, and any change that r²SCAN found in a larger supercell is added in each. Unless it's noted otherwise, the r²SCAN and rev-vdW-DF2 values are VASP's, shifted by our DFT code's difference from it on single points in r²SCAN. The HSE06 value comes from the same code and supercells as its levels, with no dispersion forces. The rev-vdW-DF2 value comes from single points in VASP on r²SCAN's structures and spins, at each charge within 0.5 eV of the lowest in r²SCAN. HSE06's and rev-vdW-DF2's formation energies haven't been checked against measurements.", "r²SCAN": {"program": "VASP, shifted towards our DFT code", "charge": 2, "energy_eV": 13.18}, "HSE06": {"program": "our DFT code", "charge": 2, "energy_eV": 13.45, "by_charge_with_fermi_level_at_valence_band_top_eV": {"+2": 7.66, "0": 13.51}}, "rev-vdW-DF2": {"program": "VASP, shifted towards our DFT code", "charge": 2, "energy_eV": 13.4}, "agreement": {"on_the_sign": "they agree", "spread_eV": 0.27, "spread_as_percent_of_the_mean_size": 2}}, "explaining_quantities": {"about": "These are for the first supercell, and the charges that came out stable, except those whose energy is only an estimate. Each functional relaxes from the last one's structure, and stops once it's predicted to gain under 8 meV more (16 in r²SCAN, after its first step), so distances may be a few hundredths of an Å off its own minimum, or still the last one's. One k-point can split bonds that should be equal, by as much as 6% for a soft centre in a narrow gap, and so a splitting of that size doesn't show a real distortion. A guest's move off its site may be false too. Orbitals are Kohn–Sham ones at the supercell's one k-point, which misses the band edges, and count from that functional's own valence-band top with no correction for the cell's charge, so they aren't transition levels. The nearest atoms needn't all be bonded.", "host_band_edges_on_r²SCAN's_structure_with_the_mean_potentials_aligned": {"r²SCAN": {"valence_band_top_eV": 0.0, "conduction_band_bottom_eV": 4.98}, "HSE06": {"valence_band_top_eV": -0.7, "conduction_band_bottom_eV": 5.09}}, "host_static_permittivity_in_r²SCAN_principal_values": [6.9, 6.9, 6.9], "r²SCAN": {"moments_and_shares": "within VASP's atomic spheres", "by_charge": {"+2": {"no_atom_moved_in_this_functional": true, "nearest_atoms_Å": {"B": [1.81, 1.81, 1.81, 1.81], "N": [1.88, 1.88, 1.88, 1.88, 1.89, 1.89]}, "largest_move_of_a_host_atom_Å": 0.26, "the_cell's_moment_μB": 0, "highest_filled_orbital": {"eV": -0.3, "percent_on_the_guest": 0}, "lowest_empty_orbital": {"eV": 5.24, "percent_on_the_guest": 0}}, "0": {"nearest_atoms_Å": {"N": [1.82, 1.82, 1.83, 1.84]}, "largest_move_of_a_host_atom_Å": 2.64, "the_cell's_moment_μB": 0, "highest_filled_orbital": {"eV": 1.32, "percent_on_the_guest": 1}, "lowest_empty_orbital": {"eV": 4.31, "percent_on_the_guest": 2}}, "-1": {"is_settled": false, "nearest_atoms_Å": {"N": [1.85, 1.85, 1.85, 1.87]}, "largest_move_of_a_host_atom_Å": 2.63, "the_cell's_moment_μB": 1, "moment_on_the_guest_μB": 0.0, "highest_filled_orbital": {"eV": 2.76, "percent_on_the_guest": 0}, "lowest_empty_orbital": {"eV": 4.24, "percent_on_the_guest": 0}}, "-2": {"is_settled": false, "nearest_atoms_Å": {"N": [1.82, 1.82, 1.86, 1.86, 1.96]}, "largest_move_of_a_host_atom_Å": 2.45, "the_cell's_moment_μB": 0, "highest_filled_orbital": {"eV": 3.42, "percent_on_the_guest": 1}, "lowest_empty_orbital": {"eV": 5.79, "percent_on_the_guest": 0}}}}, "HSE06": {"moments_and_shares": "Hirshfeld's and Voronoi's, in our DFT code", "by_charge": {"+2": {"nearest_atoms_Å": {"B": [1.8, 1.8, 1.81, 1.81], "N": [1.88, 1.88, 1.88, 1.88, 1.88, 1.88]}, "largest_move_of_a_host_atom_Å": 0.25, "the_cell's_moment_μB": 0, "highest_filled_orbital": {"eV": -0.32, "percent_on_the_guest": 0}, "lowest_empty_orbital": {"eV": 6.09, "percent_on_the_guest": 0}}, "0": {"nearest_atoms_Å": {"N": [1.82, 1.82, 1.83, 1.84]}, "largest_move_of_a_host_atom_Å": 2.64, "the_cell's_moment_μB": 0, "highest_filled_orbital": {"eV": 1.26, "percent_on_the_guest": 1}, "lowest_empty_orbital": {"eV": 5.15, "percent_on_the_guest": 3}}, "-1": {"is_settled": false, "nearest_atoms_Å": {"N": [1.85, 1.85, 1.85, 1.88]}, "largest_move_of_a_host_atom_Å": 2.63, "the_cell's_moment_μB": 1, "moment_on_the_guest_μB": 0.0, "highest_filled_orbital": {"eV": 2.79, "percent_on_the_guest": 0}, "lowest_empty_orbital": {"eV": 5.19, "percent_on_the_guest": 0}}, "-2": {"is_settled": false, "nearest_atoms_Å": {"N": [1.82, 1.82, 1.86, 1.87, 1.97]}, "largest_move_of_a_host_atom_Å": 2.45, "the_cell's_moment_μB": 0, "highest_filled_orbital": {"eV": 3.4, "percent_on_the_guest": 1}, "lowest_empty_orbital": {"eV": 6.63, "percent_on_the_guest": 0}}}}, "DD-RSH-CAM": {"moments_and_shares": "Hirshfeld's and Voronoi's, in our DFT code", "by_charge": {"+2": {"nearest_atoms_Å": {"B": [1.8, 1.8, 1.81, 1.81], "N": [1.87, 1.87, 1.88, 1.88, 1.88, 1.88]}, "largest_move_of_a_host_atom_Å": 0.25, "the_cell's_moment_μB": 0, "highest_filled_orbital": {"eV": -0.34, "percent_on_the_guest": 0}, "lowest_empty_orbital": {"eV": 6.89, "percent_on_the_guest": 0}}, "0": {"nearest_atoms_Å": {"N": [1.82, 1.82, 1.83, 1.84]}, "largest_move_of_a_host_atom_Å": 2.65, "the_cell's_moment_μB": 0, "highest_filled_orbital": {"eV": 1.27, "percent_on_the_guest": 1}, "lowest_empty_orbital": {"eV": 6.0, "percent_on_the_guest": 3}}, "-1": {"is_settled": false, "nearest_atoms_Å": {"N": [1.85, 1.85, 1.85, 1.88]}, "largest_move_of_a_host_atom_Å": 2.63, "the_cell's_moment_μB": 1, "moment_on_the_guest_μB": 0.0, "highest_filled_orbital": {"eV": 2.77, "percent_on_the_guest": 0}, "lowest_empty_orbital": {"eV": 6.15, "percent_on_the_guest": 0}}, "-2": {"is_settled": false, "nearest_atoms_Å": {"N": [1.82, 1.82, 1.86, 1.86, 1.96]}, "largest_move_of_a_host_atom_Å": 2.45, "the_cell's_moment_μB": 0, "highest_filled_orbital": {"eV": 3.42, "percent_on_the_guest": 1}, "lowest_empty_orbital": {"eV": 7.42, "percent_on_the_guest": 0}}}}}, "structure": {"host": {"relaxed_in": "r²SCAN", "relaxed_by": "our DFT code", "cell": {"a": 3.61}, "sites": [["B", "4a", 0, 0, 0], ["N", "4c", 0.25, 0.25, 0.25]], "starting_structure": "a measured one from the Crystallography Open Database"}, "defect_in_r²SCAN": {"supercell_vectors_Å": [[-7.219, 0.0, 7.219], [0.0, 7.219, 7.219], [-7.219, 7.219, 0.0]], "the_16_nearest_atoms_from_the_guest_by_charge_Å": {"+2": [["B", -1.05, 1.05, -1.04], ["B", 1.05, 1.03, 1.06], ["B", -1.04, -1.05, 1.06], ["B", 1.05, -1.06, -1.03], ["N", 0.0, 0.0, -1.88], ["N", -1.88, 0.0, 0.01], ["N", 0.0, 1.88, 0.0], ["N", 1.88, -0.01, 0.01], ["N", 0.01, -1.89, 0.0], ["N", 0.0, -0.01, 1.89], ["B", 0.92, 0.91, -2.73], ["B", 0.92, 2.74, -0.91], ["B", -0.92, -0.92, -2.74], ["B", 2.74, 0.91, -0.91], ["B", -2.74, -0.92, -0.91], ["B", -0.92, 2.74, 0.93]], "0": [["N", -1.09, -0.99, 1.07], ["N", 1.0, 1.08, 1.07], ["N", -1.09, 1.07, -1.0], ["N", 1.27, -0.93, -0.95], ["B", -0.08, -1.77, 1.86], ["B", -0.08, 1.87, -1.77], ["B", -0.74, -1.76, -1.74], ["B", 1.79, 0.09, 1.87], ["B", 1.79, 1.88, 0.08], ["B", 1.9, -1.78, 0.07], ["B", 1.91, 0.08, -1.79], ["B", -1.86, 0.03, 1.87], ["B", -1.86, 1.87, 0.02], ["B", 0.0, 1.87, 1.86], ["B", -1.97, 0.15, -1.77], ["B", -1.98, -1.77, 0.15]], "-1, not settled": [["N", -1.15, 1.15, -0.89], ["N", 0.9, 1.13, 1.15], ["N", -1.13, -0.91, 1.15], ["N", 1.12, -1.12, -0.99], ["B", 1.72, -1.72, 0.45], ["B", 1.77, 0.1, -1.74], ["B", -0.1, -1.77, -1.75], ["B", -0.16, 1.95, -1.68], ["B", -1.95, 0.16, -1.68], ["B", 1.7, 1.94, 0.17], ["B", -1.94, -1.7, 0.16], ["B", -0.19, -1.7, 2.0], ["B", 1.7, 0.19, 2.0], ["B", -1.92, 0.09, 1.93], ["B", -0.09, 1.92, 1.93], ["B", -1.94, 1.94, 0.11]], "-2, not settled": [["N", -1.1, -1.21, 0.8], ["N", 1.21, 1.1, 0.8], ["N", -1.02, 1.02, -1.17], ["N", 1.03, -1.02, -1.17], ["N", -0.72, 0.72, 1.68], ["B", -1.86, -0.1, 1.45], ["B", 0.1, 1.86, 1.45], ["B", -0.06, -1.84, 1.67], ["B", 1.84, 0.06, 1.67], ["B", 1.82, -1.82, -0.17], ["B", -1.83, 1.83, -0.2], ["B", -1.85, -1.91, -0.17], ["B", -1.81, 0.02, -1.96], ["B", -0.02, 1.81, -1.96], ["B", 1.91, 1.85, -0.17], ["B", 0.03, -1.82, -1.96]]}}}, "notes": {"on all the methods": ["Charges from +2 to −2 were calculated, in a supercell of 128 atoms whose images lie 10.2 Å apart. There, at one mean-value k-point, away from Γ, VASP relaxed 45 defect structures with PBEsol, and then, with r²SCAN, the best at each charge that the defect held. A relaxation stops, often at its first step in the second functional, once it is predicted to gain under 4 meV more in the first or 8 meV in the second (16 after its first step), and that gain is counted. One that runs out of steps may have up to 50 meV left. The size correction (after Kumagai and Oba) uses a static permittivity of 6.9. Of the structures in PBEsol, 36 began from random places, at charges of +2, +1 and 0. Where PBEsol left other forms near the best there, the lowest few were relaxed in r²SCAN too. That stage, with its finds carried to nearby charges, lowered the first supercell's own state by 0.07 eV at 0. After all that, three more structures were supplied, since other runs of ours suggested a lower state or a further stable charge. At −2 there was one that we had reached by relaxations, at this charge or others, from a starting structure with the guest in a host atom's place and that atom beside it. At 0 and −1 there were two that we had reached by relaxations, at this charge or others, from a structure that our searches by DFT had found for another guest in this crystal. Each was relaxed in r²SCAN in the first supercell and, if it was sound there, in the larger one, which decides. That lowered r²SCAN's own state by 1.84 eV at 0. At −1 and −2 it gave the only state that the defect holds by itself in r²SCAN. This study's search in PBEsol hadn't reached −1 and −2. Each form that we had reached so was also tried in PBEsol at any nearby charge where it seemed promising, and only the best were supplied.", "But for what was supplied, only its likeliest places and some random ones were calculated, so a lower one may have been missed.", "A guest that takes a host atom's site, and leaves that atom between the others, can count as this defect too, but the search often misses such forms. The values aren't compared with those of the two as separate defects, which may cost less.", "At a charge of 0, −1 and −2 it has in effect taken one B's site in the first supercell, so the atom without a site is the host's.", "At a charge of 0 and −1 the larger supercell changed the energy by far more than is usual, so the two cells may have relaxed to different structures, and the energies and levels there are less sure.", "Only the nearest neighbours are listed, so longer bonds may be left out.", "Every value leaves out spin–orbit coupling, which in r²SCAN hardly changes the host's gap.", "The host was relaxed with its symmetry kept. On a coarser k-mesh that both codes took, VASP's gap with the supercell's PAW files differs from our DFT code's in HSE06 by −0.008 eV (−0.1%), and in DD-RSH-CAM by −0.005 eV (−0.1%).", "DD-RSH-CAM's share of exact exchange comes from the electronic permittivity in r²SCAN, and wasn't made self-consistent. Fitted to the screening in the random-phase approximation on r²SCAN's bands, its inverse range is 1.65 Å⁻¹.", "The search can still miss a lower structure. In 91 settled defects of a random sample, twelve further random starting structures at each charge that they held lowered the least energy at some Fermi level by over 0.1 eV in 11, in r²SCAN's first supercell. The median of those falls was 0.4 eV (17% of the gap), and the largest 1.9 eV. Counting unstable charges too, 27 of 424 states fell by over 0.1 eV. This record's values include no such further random structures.", "At a charge of 0, the stage with random starts replaced the search's earlier state, for a gain of under 0.5 eV. That earlier state didn't go on to any larger supercell or hybrid, where it could be the lower. ", "To scale any error here, 0.1 eV is 1.7% of this crystal's gap in HSE06. The tests and other runs of ours that the methods' notes cite mostly used earlier builds of the programs."], "on r²SCAN": ["Aligned by the mean electrostatic potential, HSE06's valence-band top lies 0.70 eV below r²SCAN's, and its conduction-band bottom 0.11 eV above r²SCAN's, whose gap is 4.98 eV with the supercell's settings. Unless it is said below, a deep level stays put while those edges move, so its depth changes by that edge's shift.", "With r²SCAN, VASP also relaxed the states that are stable or nearly so in a larger supercell, of 280 atoms whose images lie 13.0 Å apart, and corrected them likewise. That changed their energies by −0.16 eV at +2, −0.24 eV at +1, −0.60 eV at 0, −0.62 eV at −1 and −0.58 eV at −2. The results include those changes, while the structures and the relaxation that follows a capture are the first cell's. Any other charge takes the change of the nearest one that was repeated. Counting from the valence-band top, the first cell alone gave (+2/0) at 3.33 eV; (0/−1) at 4.04 eV; (−1/−2) at 5.46 eV. Not all of that is settled. A still larger cell might move (+2/0) and the formation energy by up to as much again, either way.", "The level (+2/0) takes more than one electron at once (negative U), and there the charge +1 lies 0.52 eV higher.", "At a charge of +2, it has 4 B at 1.81 Å and 6 N at 1.88 Å. At a charge of 0, it has 4 N at 1.83 Å, and one B atom has moved 2.6 Å away from it. At a charge of −1, with one unpaired electron and 37% of the atoms' spin on one N, it has 4 N at 1.85 Å, and one B atom has moved 2.6 Å away from it. At a charge of −2, it has 5 N at 1.82 to 1.96 Å, and 2 B atoms have moved 1.8 to 2.5 Å off their sites.", "The following capture's numbers are only for information, and aren't settled, since the energy of one of its two charges isn't. At a charge of −1 the defect can capture a hole from the valence-band top, which frees 4.02 eV. The atoms then move, by 5.5 amu^½ Å in mass-weighted distance, and give 0.86 eV to phonons, so the emission peaks at 3.15 eV. Of that relaxation, 0.14 eV is the correction for the cell's size, mostly for the ions' polarisation beyond it. The motion and its forces are only those within the cell. By the forces that set off that motion, the phonons' mean energy is 120 meV, and so the Huang–Rhys factor is 7.2. That makes the band 0.76 eV wide at half its height in the cold, and 0.77 eV at 300 K. The two states' parabolas cross 2.9 eV up, which is the classical barrier to capture without light. Any error in HSE06's gap passes into these energies.", "At a charge of −1 or −2 the defect has more electrons than its kind usually holds. The extra electrons may be trapped on the host's atoms beside it, and no run shows whether they would be lower if trapped far away. The study stops at a charge of −2, though the defect may have room for more electrons. So a level may be missing, and the formation energy too high where the Fermi level is high.", "A charge more negative than 0 would be unusual for this defect, and isn't counted. Whether a charge more negative than 0 is stable isn't known, since that turns on an energy that this method can't give.", "These numbers aren't settled, and are only for information. With the Fermi level at the valence-band top, the formation energy came out at 17.62 eV at a charge of −1 and 23.13 eV at −2. Counted from the valence-band top, the runs put the level (0/−1) at 4.02 eV and the level (−1/−2) at 5.51 eV.", "HSE06 often makes so wide a gap too narrow, by a few tenths of an eV or, in the widest, by over 2 eV, so levels may lie further from one edge or both than is given, and one just inside the true gap may be missed. The edges' error also passes into the formation energies of charged states, and of those with a shallow or localised carrier.", "The chemical potentials rest on energies at 0 K in r²SCAN, by our DFT code, of the elements, the host and any competing phases, each relaxed within its symmetry and searched for lower magnetic states in small cells. Those phases were picked from lists of known and predicted crystals by earlier calculations and learned potentials' estimates, so one may have been missed. Unmeasured cells that seem to be only the host with a little of the guest weren't counted."], "on HSE06": ["Our DFT code then relaxed the perfect cell and six of the defect's structures in HSE06, on the same lattice. The perfect cell's atoms hardly moved. The valence-band top is the perfect cell's highest level, moved by HSE06's step from its k-point to the true top, and the gap of 5.8 eV is HSE06's by our DFT code.", "The study in r²SCAN has these doubts. A charge more negative than 0 would be unusual for this defect, and isn't counted. Whether a charge more negative than 0 is stable isn't known, since that turns on an energy that this method can't give. The hybrid started only from what was supplied, and from that study's structures, so a level beside a charge of −1 isn't settled here either.", "At each structure's end our DFT code searched for a lower electronic state, with the net spin free. The atoms were held in that search, so it can miss a state that is lower only once they have moved. For the states that count it found none more than 0.03 eV lower.", "Last, this hybrid relaxed the defect straight from each supplied structure. At 0, −1 and −2 that gave the state that counts, whose gain on relaxing is from there.", "With r²SCAN, VASP also relaxed the states that are stable or nearly so in a larger supercell, of 280 atoms whose images lie 13.0 Å apart, and corrected them likewise. That changed their energies by −0.16 eV at +2, −0.24 eV at +1, −0.60 eV at 0, −0.62 eV at −1 and −0.58 eV at −2. HSE06 wasn't run in that cell, and its energies at those charges are given the same changes. A still larger cell might move a level by up to as much again, either way. Any other charge takes the change of the nearest one that was repeated.", "As the Fermi level rises through the gap, the defect's charge seems to go from +2 to 0, then −1, then −2. (+2/0) lies 2.93 eV above the valence-band top and 2.86 eV below the conduction-band bottom. It takes more than one electron at once (negative U), and there the charge +1 lies 0.65 eV higher. (0/−1) isn't settled, and came out 3.92 eV above the valence-band top and 1.87 eV below the conduction-band bottom. (−1/−2) isn't settled, and came out 5.44 eV above the valence-band top and 0.35 eV below the conduction-band bottom.", "Counting from the valence-band top, the study from r²SCAN's energies, in the same gap, has (+2/0) at 3.11 eV; (0/−1) at 4.02 eV; (−1/−2) at 5.51 eV. Not all of that study's levels are settled.", "At a charge of +2, it has 4 B at 1.81 Å and 6 N at 1.88 Å. At a charge of 0, it has 4 N at 1.83 Å, and one B atom has moved 2.6 Å away from it. At a charge of −1, with one unpaired electron and 36% of the atoms' spin on one N, it has 4 N at 1.85 to 1.88 Å, and one B atom has moved 2.6 Å away from it. At a charge of −2, it has 5 N at 1.82 to 1.97 Å, and 2 B atoms have moved 1.8 to 2.5 Å off their sites.", "The defect's own relaxation in HSE06 gained 0.01 eV at +2, 0.01 eV at +1, 0.01 eV at 0, 0.01 eV at −1 and 0.01 eV at −2.", "The following capture's numbers are only for information, and aren't settled, since one of its two states isn't counted as stable. At a charge of −1 the defect can capture a hole from the valence-band top, which frees 3.92 eV. The atoms then move, by 5.5 amu^½ Å in mass-weighted distance, and give 0.97 eV to phonons, so the emission peaks at 2.95 eV. Of that relaxation, 0.14 eV is the correction for the cell's size, mostly for the ions' polarisation beyond it. The motion and its forces are only those within the cell. By the forces that set off that motion, the phonons' mean energy is 118 meV, and so the Huang–Rhys factor is 8.2. That makes the band 0.80 eV wide at half its height in the cold, and 0.80 eV at 300 K. The two states' parabolas cross 2.2 eV up, which is the classical barrier to capture without light. Any error in HSE06's gap passes into these energies.", "At a charge of −1 or −2 the defect has more electrons than its kind usually holds. The extra electrons may be trapped on the host's atoms beside it, and no run shows whether they would be lower if trapped far away. The study stops at a charge of −2, though the defect may have room for more electrons. So a level may be missing where the Fermi level is high.", "HSE06 often makes so wide a gap too narrow, by a few tenths of an eV or, in the widest, by over 2 eV, so levels may lie further from one edge or both than is given, and one just inside the true gap may be missed.", "The search can miss holes that are trapped on separate anions, and the hybrid was given a further start for them only where its notes say so, on one choice of atoms. So a state with several holes may lie lower than any here, by some tenths of an eV or more, which would move or add levels on the valence band's side."], "on DD-RSH-CAM": ["Our DFT code then relaxed the perfect cell and six of the defect's structures in DD-RSH-CAM, on the same lattice. The perfect cell's atoms hardly moved. The valence-band top is the perfect cell's highest level, moved by DD-RSH-CAM's step from its k-point to the true top, and the gap of 6.5 eV is DD-RSH-CAM's by our DFT code. DD-RSH-CAM's share of exact exchange falls from 100% at short range to 22% at long range, which is the inverse of the crystal's electronic permittivity, and is half way between at 0.3 Å.", "The study in r²SCAN has these doubts. A charge more negative than 0 would be unusual for this defect, and isn't counted. Whether a charge more negative than 0 is stable isn't known, since that turns on an energy that this method can't give. The hybrid started only from what was supplied, and from that study's structures, so a level beside a charge of −1 isn't settled here either.", "At each structure's end our DFT code searched for a lower electronic state, with the net spin free. The atoms were held in that search, so it can miss a state that is lower only once they have moved. For the states that count it found none more than 0.03 eV lower.", "Last, this hybrid relaxed the defect straight from each supplied structure. At 0, −1 and −2 that gave the state that counts, whose gain on relaxing is from there.", "With r²SCAN, VASP also relaxed the states that are stable or nearly so in a larger supercell, of 280 atoms whose images lie 13.0 Å apart, and corrected them likewise. That changed their energies by −0.16 eV at +2, −0.24 eV at +1, −0.60 eV at 0, −0.62 eV at −1 and −0.58 eV at −2. DD-RSH-CAM wasn't run in that cell, and its energies at those charges are given the same changes. A still larger cell might move a level by up to as much again, either way. Any other charge takes the change of the nearest one that was repeated.", "As the Fermi level rises through the gap, the defect's charge seems to go from +2 to 0, then −1, then −2. (+2/0) lies 3.38 eV above the valence-band top and 3.16 eV below the conduction-band bottom. It takes more than one electron at once (negative U), and there the charge +1 lies 0.71 eV higher. (0/−1) isn't settled, and came out 4.47 eV above the valence-band top and 2.07 eV below the conduction-band bottom. (−1/−2) isn't settled, and came out 5.91 eV above the valence-band top and 0.63 eV below the conduction-band bottom.", "Counting from the valence-band top, the study from r²SCAN's energies, in HSE06's gap of 5.8 eV, has (+2/0) at 3.11 eV; (0/−1) at 4.02 eV; (−1/−2) at 5.51 eV. That puts (+2/0) 2.68 eV, (0/−1) 1.77 eV and (−1/−2) 0.28 eV below HSE06's conduction-band bottom. Not all of that study's levels are settled.", "At a charge of +2, it has 4 B at 1.80 Å and 6 N at 1.88 Å. At a charge of 0, it has 4 N at 1.83 Å, and one B atom has moved 2.6 Å away from it. At a charge of −1, with one unpaired electron and 38% of the atoms' spin on one N, it has 4 N at 1.85 to 1.88 Å, and one B atom has moved 2.6 Å away from it. At a charge of −2, it has 5 N at 1.82 to 1.96 Å, and 2 B atoms have moved 1.8 to 2.4 Å off their sites.", "The defect's own relaxation in DD-RSH-CAM gained 0.01 eV at +2, 0.01 eV at +1, 0.01 eV at 0, 0.01 eV at −1 and 0.01 eV at −2.", "The following capture's numbers are only for information, and aren't settled, since one of its two states isn't counted as stable. At a charge of −1 the defect can capture a hole from the valence-band top, which frees 4.47 eV. The atoms then move, by 5.5 amu^½ Å in mass-weighted distance, and give 1.12 eV to phonons, so the emission peaks at 3.35 eV. Of that relaxation, 0.14 eV is the correction for the cell's size, mostly for the ions' polarisation beyond it. The motion and its forces are only those within the cell. By the forces that set off that motion, the phonons' mean energy is 114 meV, and so the Huang–Rhys factor is 9.8. That makes the band 0.84 eV wide at half its height in the cold, and 0.85 eV at 300 K. The two states' parabolas cross 2.5 eV up, which is the classical barrier to capture without light. Any error in DD-RSH-CAM's gap passes into these energies.", "At a charge of −1 or −2 the defect has more electrons than its kind usually holds. The extra electrons may be trapped on the host's atoms beside it, and no run shows whether they would be lower if trapped far away. The study stops at a charge of −2, though the defect may have room for more electrons. So a level may be missing where the Fermi level is high.", "The search can miss holes that are trapped on separate anions, and the hybrid was given a further start for them only where its notes say so, on one choice of atoms. So a state with several holes may lie lower than any here, by some tenths of an eV or more, which would move or add levels on the valence band's side."]}, "run_times": ["HSE06 single point, with a search for lower states, in our DFT code (128 atoms): 197 s on 8 vCPUs (AMD EPYC).", "HSE06 relaxation, with a search for lower states, in our DFT code, 4 runs (128 to 129 atoms): 89 to 547 s each on 8 vCPUs (AMD EPYC, Intel Xeon).", "HSE06 band edges of the host in our DFT code (2 atoms): 5 s on 16 vCPUs (AMD EPYC).", "DD-RSH-CAM single point, with a search for lower states, in our DFT code (128 atoms): 286 s on 8 vCPUs (Intel Xeon).", "DD-RSH-CAM relaxation, with a search for lower states, in our DFT code, 4 runs (128 to 129 atoms): 183 to 799 s each on 8 vCPUs (AMD EPYC, Intel Xeon).", "DD-RSH-CAM band edges of the host in our DFT code (2 atoms): 8 s on 16 vCPUs (AMD EPYC).", "HSE06 relaxation, with a search for lower states, in our DFT code, 4 runs (129 atoms): 14 to 19 s each on one H100.", "HSE06 single point, with a search for lower states, in our DFT code (129 atoms): 10 s on one H100.", "DD-RSH-CAM relaxation, with a search for lower states, in our DFT code, 4 runs (129 atoms): 21 to 25 s each on one H100.", "DD-RSH-CAM single point, with a search for lower states, in our DFT code (129 atoms): 12 s on one H100.", "HSE06 single point of a reference in our DFT code (2 atoms): 24 s on 8 vCPUs (AMD EPYC).", "r²SCAN single point, with a search for lower states, in our DFT code, 5 runs (128 to 129 atoms): 36 to 154 s each on 8 vCPUs (AMD EPYC, AMD EPYC 9755, Intel Xeon).", "r²SCAN single point of a reference in our DFT code (2 atoms): 3 s on 8 vCPUs (AMD EPYC).", "G₀W₀ of the host in our DFT code (2 atoms): 7 s on 16 vCPUs (AMD EPYC).", "G₀W₀ of a doped supercell in our DFT code, 3 runs (129 atoms): 54 to 118 s each on 16 vCPUs (AMD EPYC 9755, Intel Xeon, Intel Xeon 6975P-C)."]}